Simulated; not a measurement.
{"formula": "BaPr2NiO5", "space_group": "Immm", "property": "orbital make-up of the electronic states", "method": {"name": "r²SCAN+U (U = 2.4 eV on Ni), with Löwdin's projections of the states", "program": "our DFT code", "known_error": "In our tests on eleven compounds of Cr to Ni, VASP's U, which acts on other orbitals than our DFT code's, gave the d states 1 to 9 points more of the valence edge, in one made the lowest empty state another band's, and moved the d states' centre up by up to 0.4 eV and the anion's p down by up to 0.6 in the five where those were compared, while another choice of orbitals often changes a share by 10 to 60% of itself."}, "notes": ["Our DFT code projects the states on free atoms' orbitals, made orthogonal by Löwdin's method, and our own script averages over energy, so counts and shares are approximate.", "A shell's centre is the mean energy of the middle 80% of its filled states, over all its element's atoms, and its marks are the means around their 10% and 90% points. Its count includes its share of the bonds, so a formally empty shell has one too.", "What a shell has below the lowest energy that is counted, as in the 2s bands of N, O and F, is left out, so its count can be short.", "Energies are from the valence-band top, and states are counted down to −12 eV, or −17 for Ba 5p. A shell may have gaps between its marks, so its centre is a mean and needn't be a level. Weight in a distant band can pull a mark far out, and the centre too.", "The U lowers the filled states of the shell that it acts on and raises the empty ones, so these figures depend on its size.", "The shares of the highest filled and the lowest empty state are means over any states that are degenerate with them. Those within 0.3 eV can differ, since a flatter band nearby can outweigh that state.", "The rest of the states lies in shells that aren't named, such as most elements' outer s, or in no orbital, as between the atoms. Most metals' empty p shells aren't projected on, so their neighbours' counts and shares take in part of that weight.", "The empty d shell of Ba is projected on for the shares, and not for the counts.", "The d shells of Ba and Pr are wide enough to take in part of the neighbours' states, so their weight in the filled states can be too high.", "These states are calculated without spin–orbit coupling, which would split Ba 5p.", "The remaining notes are on the crystal's structure and ground state.", "Pr is calculated as trivalent, with its 4f electrons held in the core, so their moment and levels are left out. Its PAW file is pslibrary's, regenerated with an added f projector that was set by agreement with VASP.", "Pr's filled 4f level can really lie above the anions' bands, and narrow the gap greatly.", "In our tests on oxides of divalent Mn or Ni, the gap in r²SCAN with a U was mostly too narrow, by up to 1.8 eV.", "r²SCAN+U can choose the wrong magnetic order, or give one to a crystal that really has none."], "values": {"filled_shells": {"Ba 5p": {"electrons_per_atom": 5.9, "centre_eV": -11.86, "lower_mark_eV": -12.0, "upper_mark_eV": -11.6}, "Pr 5d": {"electrons_per_atom": 1.3, "centre_eV": -2.68, "lower_mark_eV": -4.2, "upper_mark_eV": -1.4}, "Ni 3d": {"electrons_per_atom": 8.2, "centre_eV": -2.81, "lower_mark_eV": -4.9, "upper_mark_eV": -0.6}, "O 2p": {"electrons_per_atom": 5.0, "centre_eV": -2.07, "lower_mark_eV": -3.9, "upper_mark_eV": -0.7}}, "shares_within_0.3_eV_of_the_valence_band_top_percent": {"O 2p": 62, "Ni 3d": 32, "Pr 5d": 2, "Ba 5d": 1, "the rest": 4}, "shares_within_0.3_eV_of_the_conduction_band_bottom_percent": {"Pr 5d": 44, "Ba 5d": 41, "O 2p": 11, "Ni 3d": 1, "the rest": 4}, "shares_of_the_highest_filled_state_percent": {"O 2p": 67, "Ni 3d": 26, "Pr 5d": 2, "Ba 5d": 1, "the rest": 4}, "shares_of_the_lowest_empty_state_percent": {"Ba 5d": 52, "Pr 5d": 36, "O 2p": 8, "the rest": 4}}, "structure": {"cell": {"a": 3.854, "b": 5.985, "c": 11.832}, "sites": [["Ba", "2a", 0, 0, 0], ["Pr", "4j", 0.5, 0, 0.2976], ["Ni", "2c", 0.5, 0.5, 0], ["O", "2d", 0.5, 0, 0.5], ["O", "8l", 0, 0.2418, 0.3571]], "relaxed_in": "r²SCAN+U (U = 2.4 eV on Ni)", "starting_structure": "a measured one from the Crystallography Open Database"}, "ground_state": {"method": "r²SCAN+U", "program": "our DFT code", "energy_above_hull_meV_per_atom": 0, "magnetic_order_without_4f_moments": "antiferromagnetic"}, "notes_on_the_results": {"notes": ["The highest energy at which Ba 5p holds most of the states is −11.44 eV, and the next band begins 5.55 eV above that."]}, "run_times": {"this_property": ["Our DFT code, r²SCAN+U single point with density of states, 2 runs (18 atoms, 100 k-points, 900-point k-mesh for the density of states, spin-polarised): 67 to 79 s each on 16 vCPUs (AMD EPYC).", "Of these, the runs added for the analysis of the shells (methods run: r²SCAN+U) used 18 vCPU-minutes.", "Of these, the runs added for the analysis of the band edges (methods run: r²SCAN+U) used 21 vCPU-minutes.", "A calculation may also rest on runs that weren't added for it."]}}